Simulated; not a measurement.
{"material": "amorphous Hf₅₂Lu₃₅Al₁₃ oxide", "family": "amorphous high-κ oxides", "design": {"base": "Hf", "second": "Al", "second_percent": 13, "third": "Lu", "third_percent": 35, "fourth": null, "fourth_percent": 0, "nitrogen": 0}, "nominal_atomic_percent": {"Al": 4.71, "Hf": 18.84, "Lu": 12.68, "O": 63.77}, "method": "One cell of this glass, which learned potentials quenched from the melt and DFT then relaxed. One cell's values scatter about the glass's. Springs kept the hot anions from pairing. So fast a quench leaves more disorder than a real glass has, and the composition may really crystallise or unmix. VASP then calculated the cells in r²SCAN+rVV10 at one k-point, without spin. A cell counts as relaxed if no force is over 0.15 eV/Å. A learned potential proposes how the ions follow a strain or a field, and directions in which it slides are pinned. That can leave one cell's modulus a fifth too high. The moduli are Voigt's averages, an upper bound. Neighbours are counted within 1.32 times the cation's usual distance to its three nearest anions, and their means are over the cations. The mean bond length averages each kind of bond's median. The formation energy is from the elements' crystals and molecules, whose runs had their own cutoff and k-meshes, with no correction. The electrons' responses are plain r²SCAN's. The spectrum is of independent electrons on a finer mesh, with the empty bands raised by HSE06's shift. Tauc's line is fitted where α is 30,000 to 200,000 per cm, and no gap is given where it ends well below the cells' lowest transitions. The index is at 633 nm, from ε∞ in a finite field, with that spectrum's dispersion.", "check_against_measurements": {"summary": "Against measurements on dense films and bulk glasses of oxides and oxynitrides, this method's mean error, and its root-mean-square error in a change, were: density 1% low and 5% (45 cases); Young's modulus 18% low and 21% (29 cases); index 1% high and 3% (34 cases); dielectric constant κ 3% low and 37% (76 cases); Tauc gap 13% low and 23% (31 cases, and 1 with no value). Over amorphous materials of all sorts, they were 1% high and 2% for 50 bond lengths, and 1% high and 13% for 53 coordination numbers. No formation energy or thermal conductivity was compared.", "properties": {"density": {"bar": "met", "least_change_taken_as_resolved": "12%"}, "Young's modulus": {"bar": "missed, with an error in a change of 21% (23% among films), against a bar of 11% and 64% for predicting no change", "least_change_taken_as_resolved": "26%"}, "refractive index": {"bar": "missed, with an error in a change of 4.1% among films, against a bar of 3.5% and 19% for predicting no change", "least_change_taken_as_resolved": "7%"}, "dielectric constant κ": {"bar": "missed, with an error in a change of 37% (45% among films), against a bar of 15% and 90% for predicting no change", "least_change_taken_as_resolved": "57%"}, "Tauc gap": {"bar": "missed, with an error in a change of 23%, against a bar of 9% and 39% for predicting no change", "least_change_taken_as_resolved": "26%"}, "mean bond length": {"bar": "missed, with an error in a change of 2.7% among films, against a bar of 2% and 22% for predicting no change", "least_change_taken_as_resolved": "4%"}, "mean coordination number": {"bar": "missed, with an error in a change of 13% (15% among films), against a bar of 10% and 69% for predicting no change", "least_change_taken_as_resolved": "17%"}}}, "atoms_in_the_cell": {"Al": 5, "Hf": 19, "Lu": 13, "O": 65}, "density_g_per_cm3": 8.692, "youngs_modulus_gpa": 136.923, "mean_coordination": 5.973, "mean_bond_length_angstrom": 2.122, "formation_energy_ev_per_atom": -3.677, "bulk_modulus_gpa": 104.667, "shear_modulus_gpa": 53.404, "failures": [], "structure_from_the_learned_potential": {"cubic_cell_side_angstrom": 11.037, "positions_angstrom": {"Al": [[8.798, 1.261, 8.583], [5.786, 1.757, 3.223], [3.848, 10.824, 6.338], [6.542, 6.296, 3.069], [3.926, 6.192, 8.337]], "Hf": [[0.232, 9.378, 6.083], [1.095, 5.21, 4.469], [0.159, 3.162, 2.456], [0.763, 0.484, 0.691], [2.987, 3.333, 9.962], [6.358, 8.528, 8.855], [7.682, 8.394, 0.673], [3.5, 8.071, 5.211], [4.601, 4.558, 4.41], [8.848, 8.442, 4.385], [1.575, 5.893, 0.66], [4.743, 6.268, 0.606], [0.739, 6.451, 8.402], [9.346, 5.208, 6.787], [7.809, 5.572, 9.788], [9.631, 6.101, 1.848], [10.539, 3.405, 10.203], [6.587, 6.678, 6.165], [3.0, 2.981, 6.664]], "Lu": [[4.953, 0.722, 9.056], [10.51, 2.055, 5.776], [2.817, 8.823, 9.388], [10.342, 9.31, 9.841], [8.168, 3.604, 3.702], [2.891, 1.142, 3.364], [8.658, 0.427, 2.113], [5.736, 9.429, 3.091], [1.68, 8.465, 2.715], [6.624, 2.827, 0.014], [7.196, 10.557, 5.992], [6.827, 2.653, 6.616], [1.264, 0.8, 8.343]], "O": [[1.735, 10.563, 2.194], [0.272, 5.565, 6.461], [4.933, 9.632, 5.521], [3.153, 1.24, 5.556], [10.126, 10.333, 0.864], [0.849, 2.996, 4.386], [10.849, 8.7, 4.177], [0.327, 7.105, 1.776], [2.774, 4.514, 5.307], [7.092, 10.148, 1.344], [5.527, 0.674, 7.011], [7.432, 5.231, 7.657], [3.777, 8.593, 3.374], [2.256, 9.591, 5.639], [1.663, 2.032, 1.831], [8.504, 3.91, 10.56], [8.939, 6.747, 0.028], [7.078, 2.121, 2.013], [3.1, 10.475, 7.952], [10.147, 4.894, 3.551], [9.232, 9.567, 5.983], [4.588, 2.236, 10.612], [1.395, 10.33, 10.17], [4.843, 0.317, 2.993], [3.461, 4.501, 8.324], [3.908, 6.985, 9.915], [4.401, 2.841, 3.354], [7.146, 1.546, 9.326], [4.97, 3.517, 6.166], [1.6, 4.815, 2.554], [1.904, 7.034, 4.455], [2.588, 7.182, 7.686], [0.107, 8.388, 7.873], [7.025, 8.597, 6.968], [3.273, 1.941, 8.409], [7.77, 10.191, 3.899], [8.366, 1.069, 6.882], [7.801, 5.289, 2.314], [10.122, 0.209, 9.082], [4.991, 5.52, 2.626], [2.958, 7.215, 1.258], [6.84, 1.98, 4.623], [8.113, 9.123, 9.77], [6.785, 7.662, 4.261], [6.094, 7.583, 1.738], [0.294, 0.237, 6.466], [9.666, 1.995, 3.43], [4.672, 6.437, 5.486], [10.257, 2.017, 0.789], [9.713, 2.802, 8.491], [6.654, 5.054, 4.648], [9.797, 5.748, 8.71], [5.456, 6.91, 7.88], [8.836, 3.549, 5.808], [10.741, 4.622, 0.889], [8.784, 7.925, 2.367], [8.722, 6.727, 5.686], [6.532, 7.214, 10.362], [1.026, 7.444, 10.139], [1.125, 4.771, 9.77], [1.076, 2.673, 7.129], [3.32, 4.749, 0.327], [4.965, 9.678, 9.599], [1.254, 2.129, 10.176], [6.054, 4.831, 10.658]]}}, "structure_relaxed_by_dft": {"cubic_cell_side_angstrom": 10.933, "positions_angstrom": {"Al": [[8.738, 1.277, 8.509], [5.687, 1.702, 3.242], [3.821, 10.723, 6.272], [6.483, 6.229, 3.027], [3.94, 6.103, 8.2]], "Hf": [[0.241, 9.253, 5.997], [1.072, 5.171, 4.411], [0.174, 3.145, 2.36], [0.69, 0.517, 0.637], [2.943, 3.293, 9.935], [6.322, 8.482, 8.751], [7.621, 8.376, 0.672], [3.455, 7.974, 5.246], [4.535, 4.533, 4.368], [8.745, 8.315, 4.382], [1.594, 5.907, 0.615], [4.719, 6.241, 0.589], [0.789, 6.37, 8.279], [9.292, 5.016, 6.804], [7.721, 5.548, 9.692], [9.543, 6.057, 1.784], [10.432, 3.471, 10.021], [6.573, 6.56, 6.127], [2.974, 2.985, 6.649]], "Lu": [[4.902, 0.693, 9.033], [10.418, 1.973, 5.627], [2.817, 8.724, 9.363], [10.261, 9.161, 9.756], [8.067, 3.535, 3.627], [2.737, 1.245, 3.362], [8.569, 0.407, 2.113], [5.63, 9.329, 3.076], [1.657, 8.446, 2.72], [6.567, 2.821, 0.054], [7.115, 10.499, 5.89], [6.779, 2.648, 6.645], [1.272, 0.767, 8.247]], "O": [[1.592, 10.562, 2.231], [0.284, 5.49, 6.413], [4.906, 9.534, 5.461], [3.132, 1.257, 5.557], [9.976, 10.182, 0.845], [0.984, 2.828, 4.222], [10.727, 8.619, 4.105], [0.327, 7.07, 1.766], [2.722, 4.489, 5.276], [6.96, 10.115, 1.299], [5.474, 0.651, 6.99], [7.374, 5.066, 7.606], [3.738, 8.406, 3.375], [2.243, 9.557, 5.533], [1.699, 2.098, 1.631], [8.424, 3.916, 10.519], [8.9, 6.77, 10.908], [6.999, 2.109, 2.059], [3.093, 10.33, 7.881], [10.055, 4.789, 3.467], [9.152, 9.465, 5.943], [4.539, 2.203, 10.582], [1.402, 10.237, 10.099], [4.7, 0.302, 2.996], [3.44, 4.433, 8.259], [3.823, 6.832, 9.786], [4.348, 2.836, 3.318], [7.074, 1.574, 9.223], [4.929, 3.493, 6.119], [1.611, 4.82, 2.521], [1.82, 6.996, 4.492], [2.625, 7.132, 7.528], [0.115, 8.28, 7.782], [6.97, 8.491, 6.859], [3.227, 1.907, 8.378], [7.707, 10.073, 3.831], [8.335, 1.035, 6.822], [7.71, 5.228, 2.223], [10.072, 0.279, 9.076], [4.906, 5.512, 2.604], [2.943, 7.291, 1.16], [6.755, 1.856, 4.639], [8.051, 9.077, 9.632], [6.719, 7.557, 4.236], [6.052, 7.532, 1.726], [0.289, 0.203, 6.408], [9.614, 1.934, 3.397], [4.628, 6.348, 5.533], [10.105, 2.028, 0.764], [9.508, 2.899, 8.325], [6.59, 4.978, 4.569], [9.765, 5.603, 8.715], [5.513, 6.779, 7.881], [8.765, 3.463, 5.702], [10.686, 4.618, 0.819], [8.683, 7.84, 2.361], [8.681, 6.571, 5.676], [6.47, 7.188, 10.282], [0.991, 7.399, 10.029], [1.186, 4.754, 9.648], [1.023, 2.674, 7.038], [3.297, 4.718, 0.382], [4.922, 9.555, 9.603], [1.167, 2.149, 10.028], [5.971, 4.806, 10.533]]}}, "run_times": ["melt and quench on the learned potential PET-MAD-S 1.6 (with VASP's single points, to correct its pressure), 5 runs (102 atoms): 9,421 to 22,296 s each on 4 vCPUs (AMD EPYC).", "r²SCAN+rVV10 relaxation in VASP, 6 runs (97 to 102 atoms): 1,246 to 6,004 s each on 16 vCPUs (AMD EPYC, Intel Xeon).", "r²SCAN response to a field in VASP, 4 runs (97 to 102 atoms): 1,872 to 3,691 s each on 16 vCPUs (AMD EPYC, Intel Xeon).", "r²SCAN+rVV10 force constants in VASP, 4 runs (97 to 102 atoms): 926 to 1,792 s each on 16 vCPUs (AMD EPYC, Intel Xeon).", "r²SCAN+rVV10 elastic constants in VASP, 6 runs (97 to 102 atoms): 1,351 to 2,890 s each on 16 vCPUs (AMD EPYC, Intel Xeon).", "HSE06 levels in VASP, 4 runs (97 to 102 atoms): 442 to 764 s each on 16 vCPUs (AMD EPYC).", "r²SCAN optical spectrum in VASP, 4 runs (97 to 102 atoms): 1,281 to 2,428 s each on 16 vCPUs (AMD EPYC, Intel Xeon).", "melt and quench on the learned potential PET-MAD-S 1.6 (97 atoms): 11,034 s on 4 vCPUs (AMD EPYC)."]}